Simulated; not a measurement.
{"formula": "KLi2AcCl6", "space_group": "R3", "property": "refractive index and optical absorption", "method": {"name": "r²SCAN+rVV10 by independent particles, moved to HSE06's gap, without excitons, local fields, phonons or spin–orbit coupling", "program": "dft", "known_error": "In our tests on 54 crystals with direct gaps over 1.2 eV, it missed the refractive index measured below the gap by 3% on average, while Abbe numbers were about a quarter too high, and absorption near the edge was often only half the measured."}, "notes": ["The onsets rest on HSE06's gap, which is too narrow in such halides, and leave out excitons, which lower a real edge and so take back part of that error. In our tests on five, that gap lay from 1.5 eV under the measured edge of absorption to 0.3 above it.", "The remaining notes are on the crystal's structure and ground state.", "The gap of a halide in r²SCAN+rVV10 is typically 25 to 35% too narrow, by our tests."], "values": {"refractive_index_at_long_wavelengths": 1.76, "electronic_permittivity": 3.09, "refractive_index_at_589_nm": 1.78, "refractive_index_at_589_nm_by_polarisation": {"across c": 1.79, "along c": 1.77}, "birefringence_at_long_wavelengths": 0.015, "birefringence_at_589_nm": 0.015, "abbe_number": 44, "onset_of_direct_absorption_at_1_per_μm_eV": 6.33, "onset_above_band_gap_eV": 0.15, "onset_of_direct_absorption_at_10_per_μm_eV": 6.67, "direct_absorption_at_589_nm_per_μm": 0, "efficiency_of_an_ideal_solar_cell_0.5_μm_thick_by_direct_absorption_percent": 0.0}, "structure": {"cell": {"a": 6.959, "c": 16.819}, "sites": [["K", "3a", 0, 0, 0], ["Li", "3a", 0, 0, 0.2399], ["Li", "3a", 0, 0, 0.7428], ["Ac", "3a", 0, 0, 0.5215], ["Cl", "9b", -0.0002, 0.5914, 0.4867], ["Cl", "9b", 0.1018, 0.341, 0.3177]], "relaxed_in": "r²SCAN+rVV10", "starting_structure": "a calculated one from the Alexandria database"}, "ground_state": {"method": "r²SCAN+rVV10", "program": "dft", "energy_above_hull_meV_per_atom": 80, "magnetic_order": "none"}, "notes_on_the_results": {"notes": ["Every transition is moved up by 0.70 eV, which makes the least direct gap 6.18 eV, as in HSE06. That is also its band gap.", "The transition across r²SCAN+rVV10's least direct gap, at Γ, is allowed: its Kane energy 2|p|²/m is 1.00 eV, as a mean over polarisations (0.00 across c and 3.0 along c).", "Some polarisation reaches 1 per μm at 6.20 eV, and at 6.40 eV all of them do, a spread of 0.19 eV. By axis, it is first reached at 6.40 eV across c and 6.20 eV along c.", "Up to 13 eV, the mean ε₂, smoothed by 0.1 eV, has peaks of 5.4 at 8.8 eV and 4.8 at 10.2 eV."]}, "run_times": {"this_property": ["HSE06 single point with band energies (10 atoms, 3×3×3 k-mesh, bands at 3 k-points): 35 s on 16 vCPUs (Intel Xeon).", "r²SCAN+rVV10 single point with independent-particle optics, 2 runs (10 atoms, 4×4×4 k-mesh): 50 s (1 k-point for the optics, 38 empty bands) and 6.3 min (56 empty bands, k·p interpolation between the k-points) on 4 vCPUs (Intel Xeon).", "Together these used 38 vCPU-minutes."]}}